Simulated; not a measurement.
{"formula": "YAlF6", "space_group": "Fm-3m", "property": "point defect", "of": {"defect": "Mg on Y's site"}, "method": {"name": "r²SCAN supercell at one k-point, searched from several starting structures in PBEsol, corrected for its size, and set against HSE06's band edges", "program": "VASP 6.6.1, with our DFT code for the band edges and the permittivity, and pydefect 0.10.1 for the correction", "known_error": "Twenty-four acceptors' levels were 0.26 eV from measured ones on average, and mostly too deep; formation energies were 0.5 eV off for Schottky and Frenkel pairs, nearly all in halides, and a like calculation of neutral oxygen vacancies was 0.8 eV off."}, "notes": ["Only the nearest neighbours are listed, so longer bonds may be left out.", "The remaining notes are on the crystal's structure and ground state.", "The gap of a halide in r²SCAN is typically 25 to 35% too narrow, by our tests."], "caution": "Some of these results are doubtful; see the notes after them.", "structure": {"cell": {"a": 7.949}, "sites": [["Y", "4a", 0, 0, 0], ["Al", "4b", 0.5, 0.5, 0.5], ["F", "24e", 0.273, 0, 0]], "relaxed_in": "r²SCAN", "starting_structure": "a calculated one from the Alexandria database"}, "values": {"stable_charges": null, "transition_levels": null, "formation_energy_with_fermi_level_at_valence_band_top_eV": null, "formation_energy_with_fermi_level_in_mid_gap_eV": null}, "ground_state": {"method": "r²SCAN", "program": "our DFT code", "energy_above_hull_meV_per_atom": 43, "magnetic_order": "none"}, "notes_on_the_results": {"notes": ["Charges from +3 to −1 were calculated, in a supercell of 48 atoms whose images lie 9.7 Å apart. There, at one mean-value k-point, away from Γ, VASP relaxed 15 defect structures with PBEsol, and then, with r²SCAN, the best at each charge that the defect held. A relaxation stops, often at its first step in the second functional, once it is predicted to gain under 4 meV more in the first or 8 meV in the second, and that gain is counted. One that runs out of steps may have up to 50 meV left. The size correction (after Kumagai and Oba) uses a static permittivity of 5.1.", "The band edges are HSE06's, by our DFT code, 9.6 eV apart. Aligned by the mean electrostatic potential, HSE06's valence-band top lies 1.11 eV below r²SCAN's, and its conduction-band bottom 0.27 eV above r²SCAN's, whose gap is 8.18 eV with the supercell's settings. Unless it is said below, a deep level stays put while those edges move, so its depth changes by that edge's shift.", "The defect's levels aren't settled, since at a charge of +1 a run didn't finish or didn't settle.", "The study goes on without counting those runs of the defect, so none of the numbers below is settled. As the Fermi level rises through the gap, the defect's charge goes from 0 to −1. (0/−1) lies 3.32 eV above the valence-band top and 6.24 eV below the conduction-band bottom: its hole traps itself on a single F (one with 1 Al and 1 Mg neighbours). That comes from the closed shell's own orbital, counted from the band edge, which avoids the self-interaction that spreads such a carrier. This level moves with that edge, so HSE06's shift is no part of its depth. A missing state could only deepen the acceptor level.", "At a charge of −1, it has 6 F at 2.08 Å, where Y had 6 F at 2.17 Å. At a charge of 0 the defect has the trapped hole. 95% of its orbital is on one F. The F's bond to Al, of 1.78 Å, lengthens by 0.46 Å, and its bond to Mg, of 2.09 Å, lengthens by 0.11 Å.", "Formation energy, not settled: −0.71 eV with the Fermi level in mid-gap (0.75 eV at the valence-band top and −5.50 eV at the conduction-band bottom), under the conditions of growth that favour the defect most, with chemical potentials, counted from the elements at 0 K, of −9.33 eV for Mg and −14.67 eV for Y, in equilibrium with F₂ gas at 1000 K and 1 bar, solid YF₃ from the Materials Project and solid MgF₂ from the Materials Project. Where the energy is below zero, the defect would form until it had moved the Fermi level. These energies put the crystal 43 meV per atom above its competing phases of other formulas, so it is taken as level with them, which narrows the chemical potentials' range or fixes them.", "At a charge of 0 the defect can capture an electron from the conduction-band bottom, which frees 6.24 eV. Its luminescence isn't settled, since its levels aren't, so these numbers are only for information. The atoms then move, by 3.0 amu^½ Å in mass-weighted distance, and give 2.48 eV to phonons, so the emission peaks at 3.77 eV. Of that relaxation, 0.85 eV is the correction for the cell's size, mostly for the ions' polarisation beyond it. The motion and its forces are only those within the cell. By the forces that set off that motion, the phonons' mean energy is 48 meV, and so the Huang–Rhys factor is 52. That makes the band 0.81 eV wide at half its height in the cold, and 0.95 eV at 300 K. The two states' parabolas cross 1.4 eV up, which is the classical barrier to capture without light. Any error in HSE06's gap passes into these energies.", "At a charge of +1 at least one starting structure didn't settle, or rearranged the whole cell, and is left out."]}, "run_times": {"this_property": ["Our DFT code, r²SCAN single point (8 atoms, 4×4×4 k-mesh): 6 s on 4 vCPUs (Intel Xeon).", "Our DFT code, HSE06 single point (8 atoms, 4×4×4 k-mesh): 13 s on 16 vCPUs (Intel Xeon).", "Our DFT code, r²SCAN single point with band energies (8 atoms, 5×5×5 k-mesh, bands at 4 k-points): 6 s on 4 vCPUs (Intel Xeon).", "Our DFT code, r²SCAN DFPT Γ-point phonons, permittivity and Born charges with their ground state (8 atoms, 4×4×4 k-mesh, further k-points of its own for the field's response): 30 s on 4 vCPUs (Intel Xeon).", "pydefect, finite-size charge corrections, 19 runs: 2 to 3 s each on 4 vCPUs (AMD EPYC), summing to 42 s.", "Its runs, timed or not, include those on the perfect crystal, and any on an element, but not those behind its hull of competing phases."]}}